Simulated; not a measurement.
{"formula": "Sr7Ag2Al6F34", "space_group": "C2/m", "property": "spin–orbit splittings at the band edges", "method": {"name": "r²SCAN with spin–orbit coupling", "program": "dft", "known_error": "In our tests on 11 semiconductors with no atom heavier than tellurium, r²SCAN's split-off energies were typically 5% under the measured ones (in Carrier and Wei, arXiv:cond-mat/0403409), while its gaps are usually too narrow, and its spin splittings have had only one test against measurement (Sakano et al., arXiv:1205.3005)."}, "notes": ["The bands, and so the gap, were made self-consistent with spin–orbit coupling, with no atom moved.", "The crystal has an inversion, which with time reversal keeps every level twofold, so no band's spins are split.", "Coordinates of k are in the reciprocal axes of the conventional cell.", "The remaining notes are on the crystal's structure and ground state.", "r²SCAN puts Cu's and Ag's filled d levels too high, so such a compound's gap is typically 1 to 2 eV too narrow, and can close."], "caution": "Some of these results are doubtful; see the notes after them.", "structure": {"cell": {"a": 16.272, "b": 10.982, "c": 7.196, "beta": 101.68}, "sites": [["Ag", "2a", 0, 0, 0], ["Ag", "2c", 0, 0, 0.5], ["Sr", "2b", 0, 0.5, 0], ["Sr", "4i", 0.2392, 0, 0.8727], ["Sr", "8j", 0.146, 0.2045, 0.2991], ["Al", "4i", 0.3307, 0, 0.4532], ["Al", "8j", 0.1126, 0.2603, 0.7986], ["F", "4i", 0.0921, 0, 0.2827], ["F", "4i", 0.2582, 0, 0.2292], ["F", "4i", 0.3974, 0, 0.6852], ["F", "8j", 0.0028, 0.2759, 0.7957], ["F", "8j", 0.1, 0.1558, 0.604], ["F", "8j", 0.1055, 0.3849, 0.6282], ["F", "8j", 0.1227, 0.1329, 0.9623], ["F", "8j", 0.1308, 0.3678, 0.9986], ["F", "8j", 0.2234, 0.2468, 0.8107], ["F", "8j", 0.2313, 0.3846, 0.4591]], "relaxed_in": "r²SCAN", "starting_structure": "a guess, made by putting other elements into another crystal's structure, and relaxing or resizing it with learned potentials"}, "values": {"r²SCAN_gap_without_the_coupling_eV": 3.79, "r²SCAN_gap_with_the_coupling_eV": 3.7, "valence_top_at": "near k = (0.92, 0.08, 0)", "conduction_bottom_at": "Γ", "valence_spin_splitting_meV": 0, "valence_spin_splitting_coefficient_α_eV_Å": 0, "conduction_spin_splitting_meV": 0, "conduction_spin_splitting_coefficient_α_eV_Å": 0}, "ground_state": {"method": "r²SCAN", "program": "dft", "energy_above_hull_meV_per_atom": 2, "magnetic_order": "none"}, "notes_on_the_results": {"notes": ["Without the coupling, the valence edge at the zone-boundary point k = (0.5, 0.5, 0) has three levels within 277 meV. With it, the second pair of levels there lies 132 meV lower than the first, and the third 320 meV lower. The closest fit to one threefold level has a split-off energy of 132 meV, with the reverse of the coupling's sign in p orbitals. That doesn't count as a value, since unrelated levels can fit an energy so far under their spread by chance.", "Without the coupling, the conduction edge isn't a threefold level that lies clear of the other bands, so it gets no split-off energy."]}, "run_times": {"this_property": ["r²SCAN+SOC single point with band energies (49 atoms, 18 k-points, with a search for the band edges over many further k-points): 50 s on 16 vCPUs (AMD EPYC)."]}}